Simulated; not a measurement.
{"molecule": "ZrH(iPr)3", "what": "The cross section and rate for the ionisation of hydridotriisopropylzirconium by electrons, with its polarisability, in the gas", "formula": "C9H22Zr", "ligands": {"iPr": "isopropyl"}, "about": "Each species is calculated as one molecule in vacuum, in its lowest form found. Molecules are chosen to fill series, and some have never been made.", "note": "ZrH(iPr)3 has 1 further Zr–C contact at a bonding distance (2.63 Å) and 3 further Zr–H contacts at a bonding distance (2.28, 2.32, 2.35 Å).", "series": ["The ions of MH(iPr)3, in the gas", "The ions of ZrHX3, in the gas"], "method": {"structure": "The lowest form found of the neutral, a singlet, from starts that the learned potential OrbMol-v2 proposed. It was relaxed in ωB97X-D3(BJ), in PySCF.", "cross_section": "The binary-encounter-Bethe (BEB) model of Kim and Rudd (Phys. Rev. A 50, 3954), a formula with no fitted constant, on the binding and kinetic energies of Hartree–Fock orbitals from PySCF 2.15.1. Those are in def2-TZVP. The level with the largest share (87%) of the orbital that ωB97X-D3(BJ)'s ion lacks is moved to ωB97M-V's vertical ionisation energy, as is any that lies above that, and the others keep Hartree–Fock's energies, which are often too deep. The rates depend strongly on those levels, so they're rougher than the peak. It's the total over all the ions that a collision gives, but leaves out excitation followed by autoionisation. Orbitals of like energies are listed together. Atoms beyond Ne have that basis uncontracted, and SBKJC core potentials, after Huo and Kim (Chem. Phys. Lett. 319, 576). Ionisation from those cores is left out.", "on_G₀W₀'s_levels": "The same sum, on ωB97X-D3(BJ)'s orbitals in that basis, with their binding energies from PySCF's G₀W₀ (density-fitted, by analytic continuation), and with no level moved. Each estimates a band of the photoelectron spectrum, without spin–orbit coupling, though beyond about 20 eV a real band often breaks up into satellites. Levels that DFT puts deeper than 40 eV only keep DFT's energies, and are marked so. A level's make-up is Löwdin's, in the free atoms' orbitals.", "dipole_and_polarisability": "ωB97M-V without its VV10 term, in PySCF, with all electrons in x2c-TZVPPall and diffuse functions. The polarisability is the electronic part alone, from the dipole in small static fields."}, "checks_against_measurements": ["On 1 measured peak cross section of a transition metal's compound, BEB on Hartree–Fock's levels is off by 0.30 Å² (2.0%), but that is too few to judge. BEB on G₀W₀'s levels is off by 9.7%.", "The rates, and the cross sections away from the peak, aren't checked.", "On 23 measured first photoelectron bands of transition metals' compounds (mostly closed shells), G₀W₀ is off by a mean of 0.25 eV (2.6%) and at most 0.7 eV, which passes the limit of 5% that was set beforehand. Their deeper levels aren't checked.", "On 16 measured polarisabilities (of hydrides, halides, three metallocenes and OsO4), ωB97M-V is off by a mean of 0.31 Å³ (3.6%), which passes the limit of 6% that was set beforehand, as do its trends. It had no case like this one, so this counts as unchecked."], "vertical_ionisation_energy_eV": {"ωB97M-V": 7.81, "PBE0-D3(BJ)": 7.52, "r²SCAN-D4": 7.3, "B2GP-PLYP-D3(BJ)": 7.77}, "Hartree–Fock_orbitals_[binding_eV,kinetic_eV,electrons]": [[8.8, 32.6, 2, "moved to the ionisation energy"], [9.3, 33.9, 4], [10.1, 19.3, 2], [12.7, 30.4, 2], [13.1, 32.3, 6], [13.4, 30.9, 4], [14.4, 26.7, 2], [14.9, 26.9, 6], [15.4, 27.3, 4], [15.9, 25.8, 4], [16.7, 24.3, 6], [17.1, 24.2, 2], [21.1, 33.5, 6], [25.4, 34.6, 6], [28.2, 35.3, 4], [28.7, 34.2, 2], [40.7, 40.4, 6], [68.0, 27.7, 2], [305.2, 435.9, 18]], "BEB_cross_section_Å²": {"8 eV": 0.0419, "10 eV": 0.738, "12 eV": 2.14, "15 eV": 4.81, "20 eV": 11.4, "30 eV": 20.8, "50 eV": 28.5, "70 eV": 30.0, "100 eV": 29.0, "200 eV": 22.7, "500 eV": 13.2, "1000 eV": 7.98}, "its_peak": {"eV": 72, "Å²": 30.0}, "BEB_rate_coefficient_for_Maxwellian_electrons_m³_per_s": {"kT = 2 eV": {"value": 1.1e-15, "with_the_methods'_highest_and_lowest_ionisation_energies": [1.1e-15, 1.4e-15]}, "kT = 3 eV": {"value": 7.5e-15, "with_the_methods'_highest_and_lowest_ionisation_energies": [7.5e-15, 8.3e-15]}, "kT = 5 eV": {"value": 4.4e-14, "with_the_methods'_highest_and_lowest_ionisation_energies": [4.4e-14, 4.6e-14]}, "kT = 10 eV": {"value": 2.1e-13, "with_the_methods'_highest_and_lowest_ionisation_energies": [2.1e-13, 2.2e-13]}}, "on_G₀W₀'s_levels": {"G₀W₀_levels_[binding_eV,kinetic_eV,electrons,make-up]": [[8.0, 33.2, 2, "61% C 2p"], [8.4, 34.8, 4, "58% C 2p, 24% Zr 4d"], [9.1, 20.4, 2, "60% H 1s, 25% Zr 4d"], [11.8, 31.1, 2, "58% C 2p, 39% H 1s"], [12.1, 32.9, 6, "67% C 2p, 30% H 1s"], [12.4, 31.5, 4, "64% C 2p, 32% H 1s"], [13.6, 27.5, 4, "60% C 2p, 36% H 1s"], [13.9, 27.4, 4, "63% C 2p, 32% H 1s"], [14.2, 28.1, 4, "68% C 2p, 29% H 1s"], [14.7, 26.4, 4, "64% C 2p, 30% H 1s"], [15.4, 24.8, 6, "66% C 2p, 28% H 1s"], [15.7, 24.8, 2, "65% C 2p, 27% H 1s"], [18.7, 34.3, 6, "32% C 2p, 32% C 2s"], [22.3, 35.5, 6, "48% C 2s, 34% H 1s"], [24.3, 36.1, 4, "62% C 2s, 25% H 1s"], [24.6, 34.8, 2, "61% C 2s, 24% H 1s"], [35.6, 40.2, 6, "96% Zr 4p"], [59.7, 27.8, 2, "94% Zr 4s", "DFT's"], [279.3, 435.5, 18, "99% C 1s", "DFT's"]], "BEB_cross_section_Å²": {"8 eV": 0.000621, "10 eV": 1.3, "12 eV": 2.94, "15 eV": 6.76, "20 eV": 14.6, "30 eV": 25.3, "50 eV": 33.2, "70 eV": 34.4, "100 eV": 33.0, "200 eV": 25.5, "500 eV": 14.7, "1000 eV": 8.84}, "its_peak": {"eV": 68, "Å²": 34.4}, "BEB_rate_coefficient_for_Maxwellian_electrons_m³_per_s": {"kT = 2 eV": 1.6e-15, "kT = 3 eV": 1e-14, "kT = 5 eV": 5.7e-14, "kT = 10 eV": 2.6e-13}, "agreement": "Its first level, at 8.00 eV, is 2% above ωB97M-V's vertical ionisation energy. Its peak is 15% above that on Hartree–Fock's levels, and its rate at kT = 3 eV is 37% above theirs."}, "in_ωB97M-V": {"dipole_moment_D": 2.37, "mean_polarisability_Å³": 24.2}, "atoms_in_ωB97X-D3(BJ)_Å": "Zr 0.000 0.000 0.000; H 1.250 0.484 -1.336; C -1.188 2.282 -0.551; C -1.165 1.679 0.851; C -0.319 2.488 1.835; H -0.348 1.901 -1.209; H -2.119 2.060 -1.094; H -1.022 3.372 -0.577; H -2.179 1.494 1.236; H -0.272 2.005 2.825; H 0.724 2.603 1.483; H -0.707 3.514 1.983; C -1.461 -1.074 -1.926; C -1.210 -1.741 -0.578; C -0.150 -2.839 -0.673; H -2.408 -0.513 -1.946; H -1.446 -1.769 -2.784; H -0.647 -0.342 -2.202; H -2.134 -2.071 -0.085; H -0.022 -3.370 0.283; H -0.382 -3.591 -1.450; H 0.846 -2.430 -0.949; C 2.774 -1.456 1.244; C 1.581 -0.530 1.433; C 0.511 -1.055 2.405; H 3.320 -1.649 2.187; H 2.462 -2.438 0.849; H 3.489 -1.028 0.525; H 1.928 0.462 1.784; H -0.526 -0.686 2.185; H 0.668 -0.757 3.455; H 0.440 -2.154 2.368", "run_times": ["ωB97X-D3(BJ) relaxations of a neutral species, with its vibrations, and its single points in four functionals and with spin–orbit coupling, and its ions at that structure, its Hartree–Fock orbitals and its dipole in small fields, in PySCF (32 atoms): 2,062 s on 16 vCPUs (AMD EPYC).", "ωB97X-D3(BJ) single points of a neutral and its cation, with the neutral's Hartree–Fock orbitals and G0W0 levels, in PySCF (32 atoms): 331 s on 16 vCPUs (AMD EPYC)."]}